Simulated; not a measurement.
{"formula": "Lu2Ni21B6", "space_group": "Fm-3m", "property": "magnetic moments under pressure", "method": {"name": "r²SCAN, from cells of slightly less and more volume with the shape and atoms relaxed, at 0 K", "program": "dft", "known_error": "In our tests of r²SCAN on three strongly magnetic metals, the net moment's fall with pressure was within 12% of the measured one in two of them, but three times too small in YFe₂, and in 29 crystals whose d ln m/d ln V was 1 or more, another meta-GGA found no magnetic order in half, and typically differed by a factor of two in the rest."}, "caution": "The crystal's structure or ground state is in some doubt; see the notes after the results.", "values": {"log_moment_slope_with_log_volume": 5.33, "hydrostatic_bulk_modulus_GPa": 223}, "structure": {"cell": {"a": 10.539}, "sites": [["Lu", "8c", 0.25, 0.25, 0.25], ["Ni", "4a", 0, 0, 0], ["Ni", "32f", 0.3873, 0.3873, 0.3873], ["Ni", "48h", 0, 0.1686, 0.1686], ["B", "24e", 0.2706, 0, 0]], "relaxed_in": "r²SCAN", "starting_structure": "a calculated one from the Materials Project"}, "ground_state": {"method": "r²SCAN", "program": "dft", "energy_above_hull_meV_per_atom": 0, "magnetic_order": "ferromagnetic"}, "notes_on_the_results": {"notes": ["With 2% less and more volume (steps of 0.02 in ln V), and the shape and atoms relaxed, in the same magnetic order, the pressure changes by +4.68 and −4.26 GPa, which is a bulk modulus of 223 GPa.", "The integral of the spin density's size, which is 0.05 μB per atom, changes by −10.61% when squeezed and by +10.72% when stretched, so d ln m/d ln V is 5.33. The net moment changes by −0.096 and +0.093 μB per formula unit.", "The remaining notes are on the crystal's structure and ground state.", "DFT often gives a metal weak moments that the real one lacks, so this one's may not be real."]}, "run_times": {"this_property": ["r²SCAN relaxation in a fixed cell, 3 runs (29 atoms, 7×7×7 k-mesh, spin-polarised): from 35 s (2 steps) to 1.8 min (4 steps) on 16 vCPUs, summing to 4.1 min."]}}